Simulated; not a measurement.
{"formula": "Sr2BiV3O11", "space_group": "P-1", "property": "band gap under pressure", "method": {"name": "r²SCAN, from cells of slightly less and more volume with the shape and atoms relaxed, at 0 K", "program": "dft", "known_error": "In our tests of r²SCAN on nine mostly stiff crystals without moments, the gap's dE/d ln V was on average 1.0 eV from the measured one and its dE/dP 7 meV per GPa, though a soft crystal's error per GPa can be many times that."}, "notes": ["The slopes leave out spin–orbit coupling, which can change them."], "caution": "Some of these results are doubtful; see the notes after them.", "values": {"gap_slope_with_pressure_meV_per_GPa": 0.5, "gap_slope_with_log_volume_eV": -0.03, "least_direct_gap_slope_with_log_volume_eV": -0.04, "hydrostatic_bulk_modulus_GPa": 68.8}, "structure": {"cell": {"a": 6.984, "b": 7.009, "c": 10.225, "alpha": 98.87, "beta": 95.76, "gamma": 92.54}, "sites": [["Sr", "2i", 0.147, 0.2543, 0.4761], ["Sr", "2i", 0.1583, 0.6079, 0.8646], ["Bi", "2i", 0.3468, 0.076, 0.1406], ["V", "2i", 0.1392, 0.1114, 0.8351], ["V", "2i", 0.3423, 0.7634, 0.5391], ["V", "2i", 0.3683, 0.5769, 0.237], ["O", "2i", 0.0451, 0.0578, 0.2327], ["O", "2i", 0.084, 0.2584, 0.9726], ["O", "2i", 0.1634, 0.4655, 0.2633], ["O", "2i", 0.1861, 0.9139, 0.489], ["O", "2i", 0.2002, 0.2576, 0.7301], ["O", "2i", 0.1998, 0.6041, 0.5986], ["O", "2i", 0.3276, 0.7493, 0.1375], ["O", "2i", 0.3285, 0.9719, 0.8927], ["O", "2i", 0.4686, 0.1264, 0.3506], ["O", "2i", 0.4734, 0.6596, 0.4055], ["O", "2i", 0.4926, 0.4026, 0.1561]], "relaxed_in": "r²SCAN", "starting_structure": "a calculated one from the Materials Project"}, "ground_state": {"method": "r²SCAN", "program": "dft", "energy_above_hull_meV_per_atom": 0, "band_gap_eV": 3.05, "band_gap_with_spin_orbit_eV": 2.96, "magnetic_order": "none"}, "notes_on_the_results": {"notes": ["With 2% less and more volume (steps of 0.02 in ln V), and the shape and atoms relaxed, the pressure changes by +1.46 and −1.30 GPa, which is a bulk modulus of 68.8 GPa. Each 1% of volume changes a by 0.27%, b by 0.34% and c by 0.41%, and the angles too.", "The r²SCAN gap changes by −3 meV when squeezed and by −4 meV when stretched, so dE/d ln V is −0.03 eV and dE/dP is 0.5 meV per GPa. The two sides differ, so that slope is rough.", "The least direct gap changes by −3 meV when squeezed and by −5 meV when stretched, so its dE/d ln V is −0.04 eV and its dE/dP is 0.6 meV per GPa. The two sides differ, so that slope is rough.", "A slope of under 1 eV in the volume is within the method's error, so even its sign is unsure.", "The remaining notes are on the crystal's structure and ground state.", "Without spin–orbit coupling, a wide gap in r²SCAN of an oxide of Bi is typically within about 10% of the measured edge of absorption."]}, "run_times": {"this_property": ["r²SCAN relaxation in a fixed cell, 11 runs (34 atoms, 96 k-points): from 49 s (3 steps) to 2.4 min (8 steps) on 16 vCPUs (AMD EPYC), summing to 20 min.", "r²SCAN single point with band energies, 3 runs (34 atoms, 24 k-points): from 14 s to 16 s (both of those: bands at 38 k-points) on 16 vCPUs (AMD EPYC), summing to 45 s.", "Together these used 5.5 vCPU-hours."]}}